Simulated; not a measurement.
{"formula": "CaNiGe3", "space_group": "Cmmm", "property": "electric field gradients and quadrupole couplings", "method": {"name": "r²SCAN", "program": "our DFT code", "known_error": "In our tests on 74 crystals, 83 quadrupole couplings of various elements lay typically 10% from the measured ones, and within 25% four times in five, though small ones can be far off."}, "notes": ["The gradients are for atoms at rest. Vzz is the tensor's principal value of largest size. A coupling is the size of eQVzz/h, for the isotope's tabulated quadrupole moment Q (Stone, IAEA, INDC(NDS)-0833, 2021). A site's number counts its element's sites in the structure's order.", "The gradient at Ni is less sure than the known error says. In our repeats of gradients over 0.3 × 10²¹ V/m² that passed our other checks, our DFT code's and VASP's sizes differed by over a quarter at 17 of 48 sites of Ni and 12 of 44 of Ir, against 4% of all others."], "caution": "Some of these results are doubtful; see the notes after them.", "values": {"sites": {"Ca": {"Vzz_1e21_V_per_m2": -0.72, "asymmetry": 0.77, "Vzz_axis": "along a", "isotope": "43Ca", "quadrupole_coupling_size_MHz": 0.706, "highest_NQR_line_MHz": 0.142}, "Ni": {"Vzz_1e21_V_per_m2": -4.55, "asymmetry": 0.35, "isotope": "61Ni", "quadrupole_coupling_size_MHz": 17.8, "highest_NQR_line_MHz": 9.08}, "Ge1": {"Vzz_1e21_V_per_m2": 12.1, "asymmetry": 0.38, "isotope": "73Ge", "quadrupole_coupling_size_MHz": 57.2, "highest_NQR_line_MHz": 9.42}, "Ge2": {"Vzz_1e21_V_per_m2": 13.6, "asymmetry": 0.21, "isotope": "73Ge", "quadrupole_coupling_size_MHz": 64.5, "highest_NQR_line_MHz": 10.7}, "Ge3": {"Vzz_1e21_V_per_m2": 7.07, "asymmetry": 0.6, "isotope": "73Ge", "quadrupole_coupling_size_MHz": 33.5, "highest_NQR_line_MHz": 5.42}}}, "structure": {"cell": {"a": 4.066, "b": 21.786, "c": 4.156}, "sites": [["Ca", "4i", 0, 0.168, 0], ["Ni", "4j", 0, 0.3911, 0.5], ["Ge", "4i", 0, 0.4434, 0], ["Ge", "4j", 0, 0.0566, 0.5], ["Ge", "4j", 0, 0.2841, 0.5]], "relaxed_in": "r²SCAN", "starting_structure": "a guess, made by putting other elements into a structure that a learned potential had relaxed, and scaling its cell"}, "ground_state": {"method": "r²SCAN", "program": "our DFT code", "energy_above_hull_meV_per_atom": 0, "magnetic_order": "none"}, "notes_on_the_results": {"notes": ["At Ni, Ge1, Ge2 and Ge3, a coarser mesh of k-points may change the gradient by up to a quarter, or by 0.04 × 10²¹ V/m² where it is small."]}, "run_times": {"this_property": ["Our DFT code, r²SCAN single point with electric field gradients, 2 runs (10 atoms): 17 s (2,080 k-points) and 19 s (1,404 k-points) on 16 vCPUs (AMD EPYC)."]}}